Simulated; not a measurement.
{"formula": "MnFeCo2", "space_group": "P4/mmm", "property": "magnetic ground state among collinear orders", "method": {"name": "r²SCAN", "program": "dft", "known_error": "On metals of V to Ni other than oxides and halides in our tests, it told rightly whether a magnet has a net moment or is an antiferromagnet in 82 of 96, made strong magnets' net moments 14% too large on average, and gave moments to 13 of 22 that have no magnetic order. Its competing phases and elements may have used one too. Put on one zero, their energies agreed within 0.13 meV per atom in nine of ten, but about one magnetic run in fifty ended in another state."}, "notes": ["The moments are spins alone, and a site's is that within a sphere whose radius is about 0.4 of its atom's shortest bond.", "The polarisation is averaged over about 0.1 eV.", "Moments that are too large can reverse the polarisation's sign, as they do in iron.", "r²SCAN puts the magnetic metals Cr, Fe and Co too low in energy beside many of their compounds, so one that has been made can seem unstable, most of all where that element is among its competing phases.", "In our tests r²SCAN made most magnetic metals' net moments too large, a few by over half. A weak moment can be several times too large, and even a large one may not be real."], "caution": "Some of these results are doubtful; see the notes after them.", "values": {"magnetic_order": "ferromagnetic", "kind_of_order_is_decided_in_this_method": true, "net_moment_μB_per_formula_unit": 9.07, "magnetisation_T": 2.3, "site_moments_μB": {"Mn": 3.12, "Fe": 3.02, "Co": 1.69}, "spin_polarisation_at_fermi_level_percent": 46, "list_of_orders": [{"order": "parallel spins", "energy_meV_per_magnetic_atom": 0}, {"order": "spins opposed in 1/4 of the Co–Mn pairs at 2.46 Å, none of the Mn–Mn pairs at 2.84 Å and 1/3 of the Co–Co pairs at 2.84 Å", "energy_meV_per_magnetic_atom": 213}, {"order": "spins opposed in half of the Co–Mn pairs at 2.46 Å, all of the Mn–Mn pairs at 2.84 Å and 1/3 of the Co–Co pairs at 2.84 Å", "energy_meV_per_magnetic_atom": 299}, {"order": "Fe and Co opposed to Mn (spins opposed in all of the Co–Mn pairs at 2.46 Å, none of the Mn–Mn pairs at 2.84 Å and none of the Co–Co pairs at 2.84 Å) (1.3 μB on Co)", "energy_meV_per_magnetic_atom": 338}, {"order": "Fe opposed to Mn and Co (1.2 μB on Co)", "energy_meV_per_magnetic_atom": 440}]}, "structure": {"cell": {"a": 4.023, "c": 2.838}, "sites": [["Mn", "1a", 0, 0, 0], ["Fe", "1c", 0.5, 0.5, 0], ["Co", "2e", 0, 0.5, 0.5]], "relaxed_in": "r²SCAN", "starting_structure": "a calculated one from the Alexandria database"}, "ground_state": {"method": "r²SCAN", "program": "dft", "energy_above_hull_meV_per_atom": 15}, "notes_on_the_results": {"notes": ["By their coarse meshes of k-points, the list's energies can be several meV off.", "The crystal's relaxation moved far from the starting structure.", "This is the lowest state found from 17 collinear starts. The list's distances and energies, per Mn or Fe or Co atom, are from rougher runs with fewer k-points, on the structure relaxed from parallel spins. With the two compared states relaxed and with the full k-points, the best other state lies 191 meV per Mn or Fe or Co atom higher. The list leaves out further states, from +340 up."]}}